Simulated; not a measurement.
{"formula": "Mg4V2O9", "space_group": "P-3c1", "property": "relaxed structure and formation energy", "method": {"name": "r²SCAN", "program": "dft", "known_error": "On oxides and halides in our tests, it missed measured formation enthalpies by 0.07 eV per atom and volumes by 1% on average. Its competing phases and elements may have used any of our builds. Put on one zero, their energies agreed within 0.13 meV per atom in nine of ten, but about one magnetic run in fifty ended in another state."}, "notes": ["A learned potential took the relaxation's first steps, and DFT finished it. No distortion of lower symmetry was looked for, except any that an order of spins or orbitals brings, so the crystal may be unstable against one.", "The hull is built from a list of measured and predicted phases of these elements, in the same method. Most of those were relaxed by a learned potential and then loosely by DFT, which in a few left the potential's cell as it was.", "In our tests the cohesive energies of 22 transition metals missed by 0.4 eV per atom on average, and a compound carries its elements' errors in proportion.", "A label such as Mg1 counts that element's sites, in the structure's order.", "The formation energy is relative to hcp Mg, bcc V and O₂ molecules.", "Our list of phases has no other structure of this formula, so none was compared.", "In our tests on thirteen oxides of pentavalent V, the gap in r²SCAN was from 13% narrower than the measured one to 30% wider, and more often wider."], "values": {"formation_energy_eV_per_atom": -2.787, "energy_above_hull_meV_per_atom": 70, "cohesive_energy_eV_per_atom": 5.57, "band_gap_eV": 2.33, "gap_is_direct": false, "least_direct_gap_eV": 2.37, "density_g_per_cm3": 3.83, "volume_Å3_per_atom": 9.91, "magnetic_order": "none", "dimensions_of_bonding": 3, "is_polar": false, "nearest_neighbours_Å": {"V–O": 1.77, "Mg–O": 1.98}, "neighbours": {"Mg1": "6 O (3 at 2.05 and 3 at 2.17 Å) [MgO₆ octahedron, angles 80 to 102°]", "Mg2": "6 O (3 at 1.98 and 3 at 2.16 Å) [MgO₆ octahedron, angles 79 to 106°]", "V": "6 O (3 at 1.77 and 3 at 2.01 Å) [VO₆ octahedron, uneven bonds, angles 75 to 102°]", "O1": "2 Mg at 1.98 Å and 2 V at 2.01 Å", "O2": "1 V at 1.77 Å and 3 Mg (1 at 2.05, 1 at 2.16 and 1 at 2.17 Å)"}, "shortest_distances_of_other_pairs_Å": {"V–V": 2.86, "Mg–Mg": 2.89, "Mg–V": 2.97}, "lowest_mixture_of_other_formulas": [{"formula": "Mg3V2O8", "space_group": "Cmce", "share_of_atoms": 0.867, "formation_energy_eV_per_atom": -2.839, "structure_is_from": "the Materials Project"}, {"formula": "MgO", "space_group": "Fm-3m", "share_of_atoms": 0.133, "formation_energy_eV_per_atom": -2.973, "structure_is_from": "the Materials Project"}], "energy_above_that_mixture_meV_per_atom": 70}, "structure": {"cell": {"a": 5.027, "c": 13.582}, "sites": [["Mg", "4d", "1/3", "2/3", 0.0201], ["Mg", "4d", "1/3", "2/3", 0.3073], ["V", "4c", 0, 0, 0.1448], ["O", "6f", 0.2824, 0, 0.25], ["O", "12g", 0.0303, 0.3304, 0.9133]], "relaxed_in": "r²SCAN", "before_relaxation": {"source": "a calculated one from the Alexandria database", "space_group": "P-3c1", "cell": {"a": 5.093, "c": 13.796}, "sites": [["Mg", "4d", "1/3", "2/3", 0.0202], ["Mg", "4d", "1/3", "2/3", 0.308], ["V", "4c", 0, 0, 0.1456], ["O", "6f", 0.2829, 0, 0.25], ["O", "12g", 0.0302, 0.3319, 0.9134]]}}, "notes_on_the_results": {"notes": ["Through its 6 O, Mg1 shares a face with 1 Mg, edges with 3 Mg, and corners with 3 Mg (Mg–O–Mg 125°) and 6 V. Through its 6 O, Mg2 shares a face with 1 Mg, edges with 3 V, and corners with 6 Mg (Mg–O–Mg 113 to 125°) and 3 V. Through its 6 O, V shares a face with 1 V, edges with 3 Mg, and corners with 9 Mg.", "No moments survive from a start with parallel spins.", "The band gap is indirect, from Γ to a point near k = (0.37, 0.25, 0). The least direct gap lies at K. Here k is in the reciprocal axes of the conventional cell."]}, "run_times": {"relaxation_and_ground_state": ["The learned potential PET-OMat, first guess at the structure, which DFT may not use (30 atoms): 12 s on 4 vCPUs (AMD EPYC).", "r²SCAN single point, 2 runs (30 atoms): 10 s (144 k-points) and 20 s (36 k-points, spin-polarised) on 4 vCPUs.", "r²SCAN relaxation (30 atoms, 36 k-points, 7 steps): 9 s on 16 vCPUs (Intel Xeon).", "r²SCAN single point with band energies, 2 runs (30 atoms, 36 k-points): 9 s (bands at 17 k-points) and 21 s (bands at 49 k-points) on 4 vCPUs.", "Together these used 7.2 vCPU-minutes."]}}